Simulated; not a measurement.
{"formula": "ThNiSn", "space_group": "F-43m", "property": "large polarons", "method": {"name": "r²SCAN, by Fröhlich's model and Feynman's solution of it, from the band masses, the Born charges and the vibrations at Γ", "program": "dft", "known_error": "In our tests on six simple semiconductors and halides, the electrons' coupling lay within 20% of the value that follows from measurements in five (listed by Devreese, arXiv:cond-mat/0004497) and was half of it in CuCl (whose measured phonon we took from memory), and holes, edges of d or f bands and compounds of Pb, Bi or Po weren't tested."}, "notes": ["Spin–orbit coupling is left out. Where an edge is made of the levels of Th or Sn, other than s levels, it can change that carrier's mass severalfold, and the other values change with the mass.", "Masses are in electron masses, at the polar phonons' energy from each band edge, and α is the Fröhlich coupling. The model leaves out short-range forces, which can trap a carrier whatever its α.", "Here k is in the reciprocal vectors of the cell that is given.", "The remaining notes are on the crystal's structure and ground state.", "The ground state's two gaps alone don't show whether spin–orbit coupling has inverted the bands.", "In an intermetallic compound, boride, carbide or silicide of a transition metal, the gap in r²SCAN can be too wide as well as too narrow.", "With spin–orbit coupling a gap in r²SCAN is usually too narrow, unless the bands are inverted, so it needn't be nearer the real one than the gap without."], "caution": "Some of these results are doubtful; see the notes after them.", "values": {"electron_frohlich_coupling": 0.103, "electron_polaron_binding_meV": 2.0, "electron_polaron_mass_m_e": 0.34, "hole_frohlich_coupling": 0.126, "hole_polaron_binding_meV": 2.5, "hole_polaron_mass_m_e": 0.55, "mean_longitudinal_polar_phonon_meV": 20}, "structure": {"cell": {"a": 6.561}, "sites": [["Th", "4a", 0, 0, 0], ["Ni", "4c", 0.25, 0.25, 0.25], ["Sn", "4b", 0.5, 0.5, 0.5]], "relaxed_in": "r²SCAN", "starting_structure": "a measured one from the Crystallography Open Database"}, "ground_state": {"method": "r²SCAN", "program": "dft", "energy_above_hull_meV_per_atom": 0, "magnetic_order": "none"}, "notes_on_the_results": {"notes": ["ε∞ is 25.58 and ε₀ is 30.5, and 1/ε∞ − 1/ε₀, as a mean over directions, is 0.00635. The longitudinal polar modes that screen most lie at about 19 meV.", "Electrons, at a point near k = (0.67, 0, 0): the conductivity mass is 0.33, and α uses ⟨√m⟩² = 0.38. Summed over the polar modes, α is 0.10, and with a mean phonon of 20 meV the length √(ħ/2mω) is 22.6 Å. The polaron is bound by 2.0 meV, and its mass is 0.34. With the band's anisotropy, the coupling is taken to add to the polaron's mass as α = 0.12 would in a round band. By direction and band, the masses run from about 0.23 to 1.4 or more, so one mass stands for them only roughly.", "Holes, at X: the conductivity mass is 0.53, and α uses ⟨√m⟩² = 0.57, over 2 bands. Summed over the polar modes, α is 0.13, and with a mean phonon of 20 meV the length √(ħ/2mω) is 18.5 Å. The polaron is bound by 2.5 meV, and its mass is 0.55. By direction and band, the masses run from about 0.15 to 3.0 or more, so one mass stands for them only roughly.", "With so narrow a calculated gap, ε∞ and a light band's mass can be far off, and the polarons' values with them.", "Spin–orbit coupling more than halves the gap in r²SCAN, so these values, which leave it out, may be far off.", "The remaining notes are on the crystal's structure and ground state.", "Learned potentials relaxed some other structures of this formula and put them higher, and DFT didn't calculate them, so one may still be lower."]}, "run_times": {"this_property": ["r²SCAN DFPT Γ-point phonons, permittivity and Born charges with their ground state (3 atoms, 8×8×8 k-mesh, 12×12×12 k-mesh for the density and further k-points of its own for the field's response): 73 s on 4 vCPUs (Intel Xeon 6975P-C).", "r²SCAN single point with band energies, 4 runs (3 atoms, 7×7×7 k-mesh): from 5 s (bands at 1 k-point) to 8 s (bands at 56 k-points) on 4 vCPUs (AMD EPYC), summing to 26 s.", "Together these used 6.6 vCPU-minutes."]}}